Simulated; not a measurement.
{"formula": "In2AlSb3", "space_group": "I-4m2", "property": "point defect", "of": {"defect": "Sb vacancy", "site": ["Sb", "2c", 0, 0.5, 0.25]}, "method": {"name": "HSE06 supercell at one k-point, with the atoms held where r²SCAN+rVV10 left them after a search in PBEsol, and corrected for its size", "program": "VASP 6.6.1, with our DFT code for the band gap and the permittivities, our DFT code for the step to the valence-band top, and pydefect 0.10.1 for the correction", "known_error": "Seven anion vacancies' levels were 0.5 eV from measured ones on average. Any check of this hybrid's levels against measurement, here or in the notes, used r²SCAN's step from the supercell's highest filled level to the valence-band top. None was repeated with the hybrid's own step, which is used here. That step is calculated in our DFT code, and is taken to be the same in VASP."}, "notes": ["Charges from +3 to −3 were calculated, in a supercell of 54 atoms whose images lie 13.6 Å apart. There, at one mean-value k-point, away from Γ, VASP relaxed 20 defect structures with PBEsol, and then, with r²SCAN+rVV10, the best at each charge that the defect held. A relaxation stops, often at its first step in the second functional, once it is predicted to gain under 4 meV more in the first or 8 meV in the second, and that gain is counted. One that runs out of steps may have up to 50 meV left. The size correction (after Kumagai and Oba) uses a static permittivity of 14.4 to 14.7 by axis. Of two sites it is on the one that is lowest at a charge of +3, by 0.30 eV in PBEsol. Its other charges were started only there, and on another site its levels may differ.", "The remaining notes are on the crystal's structure and ground state.", "Without spin–orbit coupling, a narrow gap in r²SCAN+rVV10 of a compound of Sb, Te, Hg or Tl can be too wide as well as too narrow.", "With spin–orbit coupling a gap in r²SCAN+rVV10 is usually too narrow, so it needn't be nearer the real one than the gap without."], "values": {"host_band_gap_eV": 0.94, "stable_charges": [1, -1], "transition_levels": [{"charges": "+1/-1", "above_valence_band_eV": 0.45, "below_conduction_band_eV": 0.49}]}, "structure": {"cell": {"a": 4.519, "c": 19.214}, "sites": [["In", "4e", 0, 0, 0.3365], ["Al", "2a", 0, 0, 0], ["Sb", "2c", 0, 0.5, 0.25], ["Sb", "4f", 0, 0.5, 0.5762]], "relaxed_in": "r²SCAN+rVV10", "starting_structure": "a calculated one, made by putting other elements into a structure from the Materials Project or the Crystallography Open Database and relaxing it with the learned potential PET-OMat"}, "ground_state": {"method": "r²SCAN+rVV10", "program": "our DFT code", "energy_above_hull_meV_per_atom": 8, "magnetic_order": "none"}, "notes_on_the_results": {"notes": ["VASP then ran HSE06 on five of the defect's structures and on the perfect cell, with the atoms held. Those are the states that were stable in r²SCAN or might become so, and the hybrid hasn't tested any other charge. The valence-band top is the perfect cell's highest level, moved by HSE06's own step from its k-point to the true top, and the gap of 0.9 eV is HSE06's by our DFT code. These values leave out spin–orbit coupling, which narrows the ground state's gap by 0.21 eV. The step from the perfect cell's highest filled level to the valence-band top is 0.21 eV, by two HSE06 runs in our DFT code on r²SCAN+rVV10's structures: the perfect supercell at its one k-point, and the crystal's own cell on a k-mesh. Having only one k-point shifts that level, usually downwards through the exact exchange, and counting the step from it cancels that error.", "As the Fermi level rises through the gap, the defect's charge goes from +1 to −1. (+1/−1) lies 0.45 eV above the valence-band top and 0.49 eV below the conduction-band bottom. It takes more than one electron at once (negative U), and there the charge 0 lies 0.10 eV higher.", "Counting from the valence-band top, the study from r²SCAN+rVV10's energies, in the same gap, has (+1/−1) at 0.25 eV; (−1/−3) at 0.91 eV.", "At a charge of +1, its 4 nearest In (at first 2.80 Å away) move by up to 0.6 Å outwards and 0.5 Å inwards. At a charge of −1, its 4 nearest In (at first 2.80 Å away) move about 0.5 Å inwards."]}, "run_times": {"this_property": ["Our DFT code, r²SCAN single point, 2 runs (6 atoms): 7 s (75 k-points) and 12 s (243 k-points) on 4 vCPUs (AMD EPYC).", "Our DFT code, r²SCAN single point with band energies, 3 runs (6 atoms, 147 k-points): from 7 s (bands at 4 k-points) to 18 s (bands at 65 k-points) on 4 vCPUs (AMD EPYC), summing to 33 s.", "Our DFT code, HSE06 single point (6 atoms, 72 k-points): 26 s on 16 vCPUs (AMD EPYC).", "Our DFT code, r²SCAN DFPT Γ-point phonons, permittivity and Born charges with their ground state (6 atoms, 243 k-points, further k-points of its own for the field's response): 49 s on 16 vCPUs (AMD EPYC).", "pydefect, finite-size charge corrections, 25 runs: 2 to 5 s each on 4 vCPUs, summing to 68 s.", "Our DFT code, HSE06 single point of the perfect supercell for the step to the valence-band top (54 atoms, 1 k-point): 38 s on 16 vCPUs (Intel Xeon).", "Our DFT code, HSE06 single point with band edges for the step to the valence-band top (6 atoms, 108 k-points): 25 s on 16 vCPUs (Intel Xeon).", "Its runs, timed or not, include those on the perfect crystal, and the semilocal search for the defect's structures."]}}